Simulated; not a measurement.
{"formula": "C2H6N2S", "space_group": "P-1", "property": "Bader charges", "method": {"name": "r²SCAN+rVV10, with Bader's analysis of the density", "program": "our DFT code", "known_error": "In our tests on over 100 crystals, our DFT code's and VASP's mean charges of an element differed by 0.01 e in the median, and by about 0.3 e at most, in perchlorates, where our DFT code's match a calculation with all the electrons."}, "notes": ["Sites are numbered by element in the order of the structure's list, and are given only where an element's atoms differ by 0.05 e or more.", "A Bader charge is not an oxidation state: in a salt it's usually smaller, and in an alloy it also counts how the atoms share the space.", "Our own script averages the atoms' charges, and gives any maximum of the density on a bond between two like atoms of a non-metal or metalloid to those atoms.", "The remaining notes are on the crystal's structure and ground state.", "In a crystal of molecules, the gap in r²SCAN+rVV10 was typically 35 to 45% narrower than by G₀W₀ in our tests."], "structure": {"cell": {"a": 7.581, "b": 7.692, "c": 7.71, "alpha": 77.58, "beta": 74.37, "gamma": 82.14}, "sites": [["C", "2i", 0.1954, 0.2165, 0.0385], ["C", "2i", 0.1936, 0.5558, 0.6097], ["C", "2i", 0.2666, 0.1078, 0.748], ["C", "2i", 0.2872, 0.5835, 0.2723], ["H", "2i", 0.0105, 0.164, 0.896], ["H", "2i", 0.0727, 0.2235, 0.15], ["H", "2i", 0.0807, 0.4705, 0.6734], ["H", "2i", 0.1841, 0.6595, 0.6893], ["H", "2i", 0.111, 0.7593, 0.4059], ["H", "2i", 0.2489, 0.3485, 0.9909], ["H", "2i", 0.2977, 0.1216, 0.0921], ["H", "2i", 0.3238, 0.4758, 0.6104], ["H", "2i", 0.339, 0.324, 0.3988], ["H", "2i", 0.4603, 0.3839, 0.1715], ["H", "2i", 0.4947, 0.1473, 0.8297], ["H", "2i", 0.4603, 0.9343, 0.373], ["N", "2i", 0.1464, 0.1553, 0.8942], ["N", "2i", 0.1908, 0.6424, 0.4236], ["N", "2i", 0.3785, 0.4219, 0.2877], ["N", "2i", 0.4457, 0.1098, 0.7336], ["S", "2i", 0.1904, 0.0508, 0.5789], ["S", "2i", 0.298, 0.7183, 0.0617]], "relaxed_in": "r²SCAN+rVV10", "starting_structure": "a measured one from the Crystallography Open Database"}, "values": {"mean_charges_e": {"C": 0.64, "H": 0.26, "N": -1.31, "S": -0.23}, "charges_of_unlike_sites_e": {"C1": 0.33, "C2": 0.33, "C3": 0.97, "C4": 0.96, "H1": 0.47, "H2": 0.06, "H3": 0.05, "H4": 0.07, "H5": 0.47, "H6": 0.04, "H7": 0.04, "H8": 0.05, "H9": 0.46, "H10": 0.47, "H11": 0.46, "H12": 0.47}, "mean_basin_volumes_Å3": {"C": 8.0, "H": 4.7, "N": 14.7, "S": 31.1}}, "ground_state": {"method": "r²SCAN+rVV10", "program": "our DFT code", "energy_above_hull_meV_per_atom": 81, "magnetic_order": "none"}, "run_times": {"this_property": ["Our DFT code, r²SCAN+rVV10 single point with Bader charges (44 atoms, 96 k-points): 20 s on 16 vCPUs (AMD EPYC)."]}}